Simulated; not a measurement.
{"formula": "NbFeNi14", "space_group": "P4/mmm", "property": "orbital make-up of the electronic states", "method": {"name": "r²SCAN, with Löwdin's projections of the states", "program": "our DFT code", "known_error": "In our tests on 61 crystals, our DFT code and VASP agreed within 0.05 eV on a centre and 1 point on a share nine times in ten, but another choice of orbitals often changes a share by 10 to 60% of itself, and typically moves a centre by 0.1 eV, or by 0.3 for an early metal's d and 0.7 for a metal's p."}, "notes": ["Our DFT code projects the states on free atoms' orbitals, made orthogonal by Löwdin's method, and our own script averages over energy, so counts and shares are approximate.", "A shell's centre is the mean energy of the middle 80% of its filled states, over all its element's atoms, and its marks are the means around their 10% and 90% points. Its count includes its share of the bonds, so a formally empty shell has one too.", "Energies are from the Fermi level, and states are counted down to −12 eV, or −17 for Nb 4d. A shell may have gaps between its marks, so its centre is a mean and needn't be a level. Weight in a distant band can pull a mark far out, and the centre too.", "Densities of states are of both spins, and are converged to about 5%, except beside narrow peaks and in dips. Those at the Fermi level are averaged over about 0.1 eV, so beside a steep edge they take in its tail.", "The rest of the states lies in shells that aren't named, such as most elements' outer s, or in no orbital, as between the atoms. Most metals' empty p shells aren't projected on, so their neighbours' counts and shares take in part of that weight.", "The remaining notes are on the crystal's structure and ground state.", "r²SCAN puts the magnetic metals Cr, Fe and Co too low in energy beside many of their compounds, so one that has been made can seem unstable, most of all where that element is among its competing phases.", "r²SCAN can give a metal moments that are too large, or that the real one lacks, and can choose the wrong order."], "values": {"filled_shells": {"Nb 4d": {"electrons_per_atom": 4.5, "centre_eV": -3.62, "lower_mark_eV": -5.5, "upper_mark_eV": -1.0}, "Fe 3d": {"electrons_per_atom": 6.5, "centre_eV": -3.76, "lower_mark_eV": -5.4, "upper_mark_eV": -1.3}, "Ni 3d": {"electrons_per_atom": 8.8, "centre_eV": -2.27, "lower_mark_eV": -4.2, "upper_mark_eV": -0.8}}, "states_at_the_fermi_level_per_eV_per_atom": 1.16, "mean_states_per_eV_per_atom_in_ranges_from_the_fermi_level": {"−1.5 to 0 eV": 1.68, "−0.3 to 0 eV": 1.03, "0 to 0.3 eV": 0.93, "0 to 1.5 eV": 0.78}, "shares_at_the_fermi_level_percent": {"Ni 3d": 88, "Nb 4d": 3, "Fe 3d": 2, "the rest": 7}, "states_at_the_fermi_level_per_eV_per_atom_of_its_element": {"Nb 4d": 0.56, "Fe 3d": 0.41, "Ni 3d": 1.16}}, "structure": {"cell": {"a": 5.008, "c": 7.028}, "sites": [["Nb", "1a", 0, 0, 0], ["Fe", "1c", 0.5, 0.5, 0], ["Ni", "1b", 0, 0, 0.5], ["Ni", "1d", 0.5, 0.5, 0.5], ["Ni", "2e", 0, 0.5, 0.5], ["Ni", "2f", 0, 0.5, 0], ["Ni", "8r", 0.2534, 0.2534, 0.2557]], "relaxed_in": "r²SCAN", "starting_structure": "a calculated one from the Alexandria database"}, "ground_state": {"method": "r²SCAN", "program": "our DFT code", "energy_above_hull_meV_per_atom": 50, "magnetic_order": "ferromagnetic"}, "notes_on_the_results": {"notes": ["Within 1.5 eV of the Fermi level the density of states, per eV and atom and averaged over about 0.1 eV, is highest (3.02) at −1.05 eV. Within 1.5 eV of the Fermi level it is lowest (0.56) at +0.55 eV."]}, "run_times": {"this_property": ["Our DFT code, r²SCAN single point with density of states (16 atoms, 245 k-points, 1,690-point k-mesh for the density of states, spin-polarised): 2.1 min on 16 vCPUs (Intel Xeon)."]}}